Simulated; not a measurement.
{"property": "core-level binding energies and their shifts (XPS)", "surface": "α-cristobalite SiO₂(101) with 4.9 F per nm²", "species": "Hf(NEtMe)4 (tetrakis(ethylmethylamido)hafnium), adsorbed whole. Its Hf is bonded to 1 F of the surface; 1 of its N is bonded to 1 Si of the surface.", "structure_from": "r²SCAN+rVV10 in our DFT code relaxed it, after a search with a learned potential. It's the lowest structure found in which the adsorbate stays whole, and its reactions, which may lead lower, weren't searched for. In that functional it lies at -0.92 eV from the clean slab and the free adsorbate.", "series": ["Core levels after adsorption of compounds of Hf on α-cristobalite SiO₂(101) with 4.9 F per nm², changing the ligands", "Core levels after adsorption of Hf(NEtMe)4 on fluorinated crystalline oxides, changing the oxide", "Core levels after adsorption of Hf(NEtMe)4 on α-cristobalite SiO₂(101), changing how the surface is ended"], "slab": "The slab was cut from the bulk crystal, with two sheets of tetrahedra. Its lowest layers are held at the bulk's places, and their cut bonds are capped with H. Its top was annealed with the learned potential PET-MAD-S 1.6, and r²SCAN+rVV10 then chose among several forms. Here its cell has 56 O, 32 Si, 40 H, 8 F, Hf, 12 C and 4 N in all, on 1.63 nm², which makes 0.61 of the added species per nm².", "definition": "A binding energy is the energy that takes one electron out of that atom's core shell, with the other electrons relaxed and the nuclei held, as in the main line of an X-ray photoelectron spectrum (XPS). It counts from the clean face's vacuum level, with the substrate's own lines held where they are on the clean face, as spectra are aligned in practice. A measured spectrum counts from the sample's Fermi level, and so lies several eV lower, so it's the distances between the lines here, the substrate's included, that compare with one. A shift is this line less the other, so that a positive one is a higher binding energy. Its initial-state part is the change in the depth of the shell's Kohn–Sham level without a hole, and its final-state part is the rest, which is negative where the hole is better screened. Satellites, multiplets and vibrations are left out.", "method": "Plane-wave PAW DFT in VASP 6.6.1, in r²SCAN, HSE06 and PBEsol, all on that one structure, with a cutoff of 450 eV, real-space projectors, Gaussian smearing of 0.05 eV, the Γ point, and the Coulomb kernel cut off across the vacuum. The PAW files are O, Si_GW, H, F, Hf_sv_GW, C and N_GW. Each energy is the difference of two self-consistent total energies, with and without the hole (ΔSCF). The hole is spherical and has no spin, and the rest of the core is frozen. The runs have no spin. The electron leaves the slab. Our own classical correction turns the thin slab, with a hole in every cell, into a thick solid with one hole. It treats the hole as a charge in a layered dielectric (after Komsa and Pasquarello, Phys. Rev. Lett. 110, 095505, 2013), whose permittivity is the slab's own answer to a field in r²SCAN. With a hole the bands' fillings are held, with few or no empty bands, so VASP's warnings of too few bands and of their order are expected. The energy is minimised until a step gains under 3 meV, or for at most 16 steps (twice, if those still gain over 30), in PBEsol from the ground state's orbitals, and then in each other functional from the last one's. That aims at the state which grows out of the ground state, though where the hole pulls an empty level down, electrons can drift into it. Charges are Bader's, from critic2, and count the hole's own. They're only a rough guide to a shift, since a hole makes its atom's basin swell, and the border between two atoms of one element moves easily. So a species' gain of Bader electrons overstates what the hole draws from the slab, most of all where its atom is bonded to the surface. A bond here is a distance within about 0.4 Å of the sum of two covalent radii.", "scale": "The calculation gives only differences, so each functional is made to match one measured line of each element, which no shift depends on: Hf 4f7/2 at 14.2 eV from the Fermi level in hafnium (as given by the X-Ray Data Booklet), with HSE06 made to match r²SCAN on HfCl4 gas instead; N 1s at 405.52 eV in NH3 gas (as given by Jana and Herbert, 2023); C 1s at 290.84 eV in CH4 gas (as given by Wang and Chong, 2025); Si 2p3/2 at 107.1 eV in SiH4 gas (our estimate from the 107.3 eV that Ozaki et al., 2016 give for Si 2p, which we take for the doublet's centre); F 1s at 694.31 eV in HF gas (as given by Beach, 1985); O 1s at 539.9 eV in H2O gas (as given by Ozaki et al., 2016). ", "known_errors": "Our lab check was on OH, water and small molecules on oxides, half of them on TiO₂. r²SCAN missed 14 measured shifts between two lines of one element in one sample by 0.30 eV on average, or 11% of their mean size (HSE06 by 0.31 eV and PBEsol by 0.29 eV), and by 1.1 at most, and had the right sign in 14 of the 14 of 0.2 eV or more. It missed 4 distances between lines of unlike elements by 0.34 eV on average, or 0.16% (HSE06 by 0.26 eV and PBEsol by 0.53 eV), and by 0.5 at most. That met our own marks. It had no case like this one, with such a species on this sort of substrate, so these values' errors may be larger. A transition metal's own line in a compound is less sure: r²SCAN missed 6 measured shifts of Ti, Cr, Fe and Co between gases by 0.45 eV on average, or 18% (HSE06 by 0.30 eV). The scale of Hf is set in a metallic crystal, and carries over to other materials less well. On such scales r²SCAN's binding energies of gases were off from measurements by -0.1 to +0.1 eV for Sn, -1.2 to -0.3 eV for Ti, -1.1 to -0.3 eV for Cr, +0.3 to +0.4 eV for Fe and +0.2 to +0.9 eV for Co (at most 0.3%), and no other element was tested. A distance between such a line and another element's has that error too, and shifts between like compounds should be surer. On the molecules by which we chose the PAW files, r²SCAN's shifts differed on average from those of all-electron PySCF, whose whole core relaxes, by 0.04 eV for Hf (2%; 3 molecules; 0.25 eV in the final-state part alone), 0.04 eV for N (1%; 8 molecules; 0.02 eV in the final-state part alone), 0.05 eV for C (1%; 10 molecules; 0.03 eV in the final-state part alone), 0.18 eV for Si (7%; 6 molecules; 0.11 eV in the final-state part alone), 0.03 eV for F (3%; 8 molecules; 0.01 eV in the final-state part alone) and 0.03 eV for O (2%; 8 molecules; 0.05 eV in the final-state part alone). In tests on a few insulators and semiconductors, a line moved by 0.03 eV on average and 0.16 at most with the holes twice as far apart, at the same coverage (21 holes, in PBEsol); by 0.03 eV on average and 0.10 at most with a thicker slab (9 holes, in PBEsol); by 0.01 eV on average and 0.08 at most with a finer k-mesh (15 holes, in PBEsol); by 0.03 eV on average and 0.13 at most with a cutoff of 600 eV and exact projectors (9 holes, in r²SCAN). Between our thin slabs of one compound, the distance of the substrate's own lines from each other varies by up to about 0.4 eV (0.7 in SrTiO₃). No shift of a surface species from a free molecule was checked against measurements, and such a one also has the error of the face's vacuum level. The lines are for this coverage, and include the field of the species in the other cells. In three PBEsol tests outside metals, a quarter of the coverage moved a line by 0.14 to 0.37 eV, or 14 to 27% of the species' change to the vacuum level. A line also depends on its structure: bonds 0.02 Å shorter moved one molecule's Hf 4f by 0.22 eV.", "substrate": {"about": "Its own lines are of a hole on one atom near the clean slab's middle, which is only 4 Å under its outermost atoms, moved by their initial-state shifts to the mean of that element's atoms there.", "binding_energy_eV": {"Si 2p3/2": {"r²SCAN": 109.78, "HSE06": 109.84, "PBEsol": 109.51}, "O 1s": {"r²SCAN": 538.98, "HSE06": 538.97, "PBEsol": 538.93}}, "electronic_permittivity_in_the_slab's_middle_in_r²SCAN": 2.2, "change_of_the_vacuum_level_from_the_clean_face's_in_r²SCAN_eV": -1.0}, "lines": [{"line": "Hf 4f7/2", "atom": "Hf1", "which_is": "Hf in Hf(NEtMe)4, bonded to 4 N, and to F of the surface", "atoms_like_it_with_itself": 1, "bond_lengths_ang": {"N": [2.0, 2.03, 2.06, 2.3], "surface F": [2.26]}, "height_over_the_clean_face's_outermost_heavy_atom_ang": 2.0, "binding_energy_eV": {"r²SCAN": 21.32, "HSE06": 21.34, "PBEsol": 20.98}, "shifts": [{"from": "free Hf(NEtMe)4's Hf bonded to 4 N", "eV": {"r²SCAN": 1.18, "HSE06": 1.21, "PBEsol": 1.12}, "initial-state_part_in_r²SCAN_eV": 1.7, "final-state_part_in_r²SCAN_eV": -0.52}], "in_r²SCAN": {"bader_charge_without_and_with_the_hole_e": [2.36, 2.35], "species'_gain_of_bader_electrons_with_the_hole": 0.1, "correction_for_the_hole's_images_already_included_eV": 2.32}}, {"line": "N 1s", "atom": "N2", "which_is": "N in Hf(NEtMe)4, bonded to 2 C and Hf, and to Si of the surface", "atoms_like_it_with_itself": 1, "bond_lengths_ang": {"C": [1.48, 1.49], "Hf": [2.3], "surface Si": [1.87]}, "height_over_the_clean_face's_outermost_heavy_atom_ang": 0.6, "binding_energy_eV": {"r²SCAN": 405.0, "HSE06": 405.14, "PBEsol": 405.1}, "shifts": [{"from": "free Hf(NEtMe)4's N bonded to 2 C and Hf", "eV": {"r²SCAN": 2.22, "HSE06": 2.3, "PBEsol": 2.14}, "initial-state_part_in_r²SCAN_eV": 2.66, "final-state_part_in_r²SCAN_eV": -0.44}], "in_r²SCAN": {"bader_charge_without_and_with_the_hole_e": [-1.44, -1.29], "species'_gain_of_bader_electrons_with_the_hole": 0.16, "correction_for_the_hole's_images_already_included_eV": 2.22}}, {"line": "C 1s", "atom": "C3", "which_is": "C in Hf(NEtMe)4, bonded to 3 H and N", "atoms_like_it_with_itself": 3, "bond_lengths_ang": {"H": [1.09, 1.09, 1.1], "N": [1.45]}, "height_over_the_clean_face's_outermost_heavy_atom_ang": 1.4, "binding_energy_eV": {"r²SCAN": 291.18, "HSE06": 291.21, "PBEsol": 291.11}, "shifts": [{"from": "free Hf(NEtMe)4's C bonded to 3 H and N (the mean of 4 such atoms, at 290.79 eV in r²SCAN, which lie from 290.73 to 290.92)", "eV": {"r²SCAN": 0.39, "HSE06": 0.39, "PBEsol": 0.35}, "initial-state_part_in_r²SCAN_eV": 1.02, "final-state_part_in_r²SCAN_eV": -0.63}], "in_r²SCAN": {"bader_charge_without_and_with_the_hole_e": [0.37, -0.75], "species'_gain_of_bader_electrons_with_the_hole": 0.06, "range_of_the_like_atoms'_initial-state_shifts_from_this_one_eV": [-0.38, 0.02], "correction_for_the_hole's_images_already_included_eV": 2.26}}, {"line": "C 1s", "atom": "C4", "which_is": "C in Hf(NEtMe)4, bonded to 3 H and N", "atoms_like_it_with_itself": 1, "bond_lengths_ang": {"H": [1.09, 1.09, 1.09], "N": [1.48]}, "height_over_the_clean_face's_outermost_heavy_atom_ang": 0.7, "binding_energy_eV": {"r²SCAN": 291.6, "HSE06": 291.67, "PBEsol": 291.5}, "shifts": [{"from": "free Hf(NEtMe)4's C bonded to 3 H and N (the mean of 4 such atoms, at 290.79 eV in r²SCAN, which lie from 290.73 to 290.92)", "eV": {"HSE06": 0.86, "PBEsol": 0.74}, "initial-state_part_in_r²SCAN_eV": 1.49, "final-state_part_in_r²SCAN_eV": -0.67}], "in_r²SCAN": {"bader_charge_without_and_with_the_hole_e": [0.3, -0.81], "species'_gain_of_bader_electrons_with_the_hole": 0.1, "correction_for_the_hole's_images_already_included_eV": 2.22}}, {"line": "N 1s", "atom": "N5", "which_is": "N in Hf(NEtMe)4, bonded to 2 C and Hf", "atoms_like_it_with_itself": 3, "bond_lengths_ang": {"C": [1.45, 1.46], "Hf": [2.03]}, "height_over_the_clean_face's_outermost_heavy_atom_ang": 2.7, "binding_energy_eV": {"r²SCAN": 403.35, "HSE06": 403.4, "PBEsol": 403.51}, "shifts": [{"from": "free Hf(NEtMe)4's N bonded to 2 C and Hf", "eV": {"r²SCAN": 0.61, "HSE06": 0.59, "PBEsol": 0.58}, "initial-state_part_in_r²SCAN_eV": 1.15, "final-state_part_in_r²SCAN_eV": -0.54}], "in_r²SCAN": {"bader_charge_without_and_with_the_hole_e": [-1.29, -1.19], "species'_gain_of_bader_electrons_with_the_hole": 0.07, "range_of_the_like_atoms'_initial-state_shifts_from_this_one_eV": [-0.03, 0.19], "correction_for_the_hole's_images_already_included_eV": 2.34}}, {"line": "C 1s", "atom": "C6", "which_is": "C in Hf(NEtMe)4, bonded to 2 H, N and C", "atoms_like_it_with_itself": 3, "bond_lengths_ang": {"H": [1.1, 1.1], "N": [1.46], "C": [1.53]}, "height_over_the_clean_face's_outermost_heavy_atom_ang": 4.1, "binding_energy_eV": {"r²SCAN": 291.33, "HSE06": 291.37, "PBEsol": 291.33}, "shifts": [{"from": "free Hf(NEtMe)4's C bonded to 2 H, N and C", "eV": {"r²SCAN": 0.52, "HSE06": 0.52, "PBEsol": 0.49}, "initial-state_part_in_r²SCAN_eV": 1.08, "final-state_part_in_r²SCAN_eV": -0.56}], "in_r²SCAN": {"bader_charge_without_and_with_the_hole_e": [0.41, -0.74], "species'_gain_of_bader_electrons_with_the_hole": 0.07, "correction_for_the_hole's_images_already_included_eV": 2.41}}, {"line": "C 1s", "atom": "C7", "which_is": "C in Hf(NEtMe)4, bonded to 2 H, N and C", "atoms_like_it_with_itself": 1, "bond_lengths_ang": {"H": [1.09, 1.09], "N": [1.49], "C": [1.52]}, "height_over_the_clean_face's_outermost_heavy_atom_ang": 1.0, "binding_energy_eV": {"r²SCAN": 291.88, "HSE06": 291.95, "PBEsol": 291.81}, "shifts": [{"from": "free Hf(NEtMe)4's C bonded to 2 H, N and C", "eV": {"r²SCAN": 1.06, "HSE06": 1.09, "PBEsol": 0.97}, "initial-state_part_in_r²SCAN_eV": 1.75, "final-state_part_in_r²SCAN_eV": -0.69}], "in_r²SCAN": {"bader_charge_without_and_with_the_hole_e": [0.27, -0.77], "species'_gain_of_bader_electrons_with_the_hole": 0.1, "correction_for_the_hole's_images_already_included_eV": 2.23}}, {"line": "C 1s", "atom": "C8", "which_is": "C in Hf(NEtMe)4, bonded to 3 H and C", "atoms_like_it_with_itself": 3, "bond_lengths_ang": {"H": [1.09, 1.09, 1.09], "C": [1.53]}, "height_over_the_clean_face's_outermost_heavy_atom_ang": 4.3, "binding_energy_eV": {"r²SCAN": 290.62, "HSE06": 290.64, "PBEsol": 290.62}, "shifts": [{"from": "free Hf(NEtMe)4's C bonded to 3 H and C", "eV": {"r²SCAN": 0.52, "HSE06": 0.52, "PBEsol": 0.51}, "initial-state_part_in_r²SCAN_eV": 0.99, "final-state_part_in_r²SCAN_eV": -0.47}], "in_r²SCAN": {"bader_charge_without_and_with_the_hole_e": [0.03, -1.1], "species'_gain_of_bader_electrons_with_the_hole": 0.06, "range_of_the_like_atoms'_initial-state_shifts_from_this_one_eV": [-0.06, 0.05], "correction_for_the_hole's_images_already_included_eV": 2.43}}, {"line": "C 1s", "atom": "C9", "which_is": "C in Hf(NEtMe)4, bonded to 3 H and C", "atoms_like_it_with_itself": 1, "bond_lengths_ang": {"H": [1.09, 1.09, 1.09], "C": [1.52]}, "height_over_the_clean_face's_outermost_heavy_atom_ang": 1.0, "binding_energy_eV": {"r²SCAN": 291.06, "HSE06": 291.09, "PBEsol": 290.96}, "shifts": [{"from": "free Hf(NEtMe)4's C bonded to 3 H and C", "eV": {"r²SCAN": 0.96, "HSE06": 0.98, "PBEsol": 0.86}, "initial-state_part_in_r²SCAN_eV": 1.72, "final-state_part_in_r²SCAN_eV": -0.76}], "in_r²SCAN": {"bader_charge_without_and_with_the_hole_e": [-0.02, -1.11], "species'_gain_of_bader_electrons_with_the_hole": 0.07, "correction_for_the_hole's_images_already_included_eV": 2.23}}, {"line": "Si 2p3/2", "atom": "Si10", "which_is": "surface Si bonded to 3 O and F, and to N of the species", "atoms_like_it_with_itself": 1, "bond_lengths_ang": {"O": [1.63, 1.68, 1.69], "F": [1.79], "species N": [1.87]}, "height_over_the_clean_face's_outermost_heavy_atom_ang": -1.1, "binding_energy_eV": {"r²SCAN": 109.32, "HSE06": 109.42, "PBEsol": 109.01}, "shifts": [{"from": "the substrate's own line", "eV": {"r²SCAN": -0.46, "HSE06": -0.42, "PBEsol": -0.49}, "initial-state_part_in_r²SCAN_eV": 0.07, "final-state_part_in_r²SCAN_eV": -0.53}], "in_r²SCAN": {"bader_charge_without_and_with_the_hole_e": [3.21, 3.29], "correction_for_the_hole's_images_already_included_eV": 2.14}}, {"line": "F 1s", "atom": "F11", "which_is": "surface F bonded to Si, and to Hf of the species", "atoms_like_it_with_itself": 1, "bond_lengths_ang": {"Si": [1.79], "species Hf": [2.26]}, "height_over_the_clean_face's_outermost_heavy_atom_ang": 0.0, "binding_energy_eV": {"r²SCAN": 691.75, "HSE06": 691.68, "PBEsol": 691.63}, "in_r²SCAN": {"bader_charge_without_and_with_the_hole_e": [-0.84, -0.07], "correction_for_the_hole's_images_already_included_eV": 2.19}}], "agreement_of_the_functionals": {"shifts_whose_sign_they_agree_on": 10, "shifts_whose_sign_they_disagree_on": 0, "their_mean_span": "0.08 eV, or 9% of the shifts' mean size"}, "clean_face's_top_atoms'_binding_energies_in_r²SCAN_eV": ["F bonded to Si, 0.0 Å deep: 693.33", "Si bonded to F and 3 O, 1.4 Å deep: 110.02", "Si bonded to 4 O, 2.4 Å deep: 109.81", "F bonded to Si, 0.5 Å deep: 693.37", "Si bonded to F and 3 O, 1.9 Å deep: 110.06", "Si bonded to 4 O, 2.9 Å deep: 109.77"], "structure": {"about": "In Å, with z along the outward normal. The atoms with lines are numbered, and the rest of the species and the slab's nearest atoms follow.", "cell_ang": [[12.857, 0.0, 0.0], [-2.052, 12.692, 0.0], [0.0, 0.0, 24.0]], "atoms": ["Hf1 0.00 0.00 0.00", "N2 -1.59 0.78 -1.47", "C3 1.86 2.29 -0.67", "C4 -1.80 2.24 -1.36", "N5 0.41 -1.87 0.67", "C6 0.83 -2.02 2.06", "C7 -2.87 0.14 -1.07", "C8 2.14 -2.76 2.25", "C9 -2.81 -1.38 -1.08", "Si10 -0.98 0.23 -3.14", "F11 -0.09 -0.90 -2.07", "C 3.84 -0.28 -0.41", "C 2.99 0.53 0.57", "N 1.74 1.00 -0.01", "H 3.29 -1.18 -0.72", "H 4.08 0.30 -1.29", "H 4.78 -0.60 0.05", "H 3.56 1.39 0.94", "H 2.76 -0.09 1.44", "H 0.90 2.62 -1.07", "H 2.21 3.06 0.03", "H 2.56 2.26 -1.51", "C 0.13 -3.16 0.05", "H 2.93 -2.33 1.64", "H 2.05 -3.82 1.98", "H 2.45 -2.72 3.30", "H 0.04 -2.53 2.63", "H 0.91 -1.02 2.50", "H 1.01 -3.81 0.05", "H -0.16 -3.02 -0.99", "H -0.68 -3.68 0.58", "C 0.08 2.92 2.06", "C -0.98 1.91 2.45", "N -1.01 0.70 1.66", "C -2.00 -0.20 2.22", "H -0.06 3.27 1.03", "H 1.08 2.48 2.12", "H 0.03 3.79 2.72", "H -0.84 1.64 3.51", "H -1.97 2.40 2.41", "H -2.04 -1.15 1.69", "H -3.01 0.23 2.21", "H -1.77 -0.43 3.27", "H -3.77 -1.78 -0.75", "H -2.05 -1.78 -0.42", "H -2.61 -1.78 -2.08", "H -3.12 0.50 -0.06", "H -3.67 0.49 -1.73", "H -2.70 2.55 -1.89", "H -0.96 2.78 -1.79", "H -1.91 2.52 -0.31", "O 0.29 1.23 -3.38", "O -0.93 -0.97 -4.31", "O -2.27 1.02 -3.90", "F 4.40 2.33 -2.68", "F -1.42 -4.20 -2.49", "F -5.27 -0.99 -2.60", "F -5.07 2.89 -2.01", "O -3.54 4.34 -3.46", "F 2.40 -3.38 -2.03", "O -4.17 -2.90 -3.96", "O 1.47 -1.99 -4.04", "Si -4.82 3.36 -3.49", "O 5.07 0.30 -4.10", "O 4.05 -2.06 -3.47", "F 0.41 5.40 -2.53", "Si 0.10 -2.05 -4.90", "O 2.69 1.34 -4.43", "Si 1.19 1.97 -4.46", "O 1.33 3.54 -4.06", "Si 4.22 1.66 -4.10", "Si -5.02 -1.55 -4.06", "O -1.10 4.48 -4.43", "Si -3.50 0.99 -4.91", "O -4.60 2.09 -4.43"]}, "run_times": ["the ground state of a slab in VASP, in PBEsol and then r²SCAN and then HSE06, with its answer to a field (153 atoms): 2,872 s on 16 vCPUs (Intel Xeon).", "a core hole of a slab in VASP, in PBEsol and then r²SCAN and then HSE06, 11 runs (153 atoms): 994 to 1,442 s each on 16 vCPUs (AMD EPYC, Intel Xeon)."]}